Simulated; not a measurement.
{"formula": "BAs", "space_group": "F-43m", "property": "a dopant's or impurity's charge states, levels and formation energy", "of": {"defect": "Mn on B's site"}, "series": ["Guests on B's site in BAs (F-43m)", "Mn on B's site in different crystals"], "results": {"r²SCAN": {"method": {"name": "r²SCAN supercell at one k-point, searched from several starting structures in PBEsol, corrected for its size, and set against HSE06's band edges, with the energies of the states that are stable or nearly so from a larger supercell of 128 atoms at four k-points", "program": "VASP 6.6.1 for the supercells and the alignment of the band edges, and our DFT code for the host's permittivities, gap in HSE06 and competing phases, with our own scripts for the search, the relaxations and the size correction", "known_error": "As it's run here, against 45 measured levels of 3d metals on a site (19 in Si or Ge), this method was 0.21 eV off on average, or 17% of the gap (101% at worst), and mostly too high, where guessing mid-gap is 24% off. Any that it didn't find in the gap (8) count as at its edge. That missed our pass mark, since it often mistook the change from one guest to another. As it's run here, 30 levels of 3d metals were 0.19 eV from measured ones on average, or 22% of their mean depth, and mostly too high. Any that it didn't find in the gap (1) count as at its edge. The tests of the method as it's run here weren't blind: the calculation, and our rules for which values count, were refined after results on those cases had been seen, though nothing was fitted to them. With earlier builds and no larger supercell, a blind test passed our mark on 28 levels of Ti to Cu, nearly all in tetrahedral semiconductors, whose depths were 0.18 eV from measured ones on average (21% of the mean depth), though both in gaps of over 3.5 eV were 0.8 eV too high. Formation energies were checked only for 8 interstitial 3d metals in Si, and were 0.43 eV (16%) from measured ones on average, and mostly too low.", "formation_energies": "They are VASP's, all lowered by 0.04 eV, which is our DFT code's difference from it on single points at a charge of 0, each with its own elements. That is because VASP's PAW files here are lighter."}, "values": {"host_band_gap_in_HSE06_eV": 1.83, "stable_charges": [1, 0, -1], "transition_levels": [{"charges": "+1/0", "above_valence_band_eV": 0.36, "below_conduction_band_eV": 1.47}, {"charges": "0/-1", "above_valence_band_eV": 0.96, "below_conduction_band_eV": 0.87}], "formation_energy_with_fermi_level_at_valence_band_top_eV": {"+2": 3.55, "+1": 2.8, "0": 3.16, "-1": 4.12, "-2": 6.75}, "formation_energy_with_fermi_level_in_mid_gap_eV": 3.16, "growth_for_these_energies": {"favours_the_defect": "most", "chemical_potentials_from_elements_at_0_K_eV": {"Mn": -1.03, "B": -0.24}, "in_equilibrium_with": ["the phases into which the crystal would decompose, in its place", "elemental As", "solid B₆As from the Materials Project", "solid MnAs from the Materials Project"]}, "unpaired_electrons": {"+1": 3, "0": 4, "-1": 5}, "capture_of_a_carrier": {"check_of_the_relaxation_energy": {"method": "r²SCAN in VASP, on its own structures, corrected for each cell's size", "in_the_first_supercell_at_one_k_point_eV": 0.1, "in_128_atoms_with_four_k_points_eV": 0.05, "note": "With those four the defect's level is a partly filled band, which can hide a real Jahn–Teller distortion, so that cell's value may itself be too low."}, "charge_before": -1, "captures": "hole", "zero_phonon_line_eV": 0.96, "relaxation_energy_eV": 0.1, "mean_phonon_energy_meV": 67, "huang_rhys_factor": 1.5, "classical_barrier_to_nonradiative_capture_eV": 1.85, "emission_peak_if_radiative_eV": 0.86, "emission_width_at_300_K_eV": 0.21}, "further_charges_may_be_stable": true}, "bader_charges": {"method": "Bader's partition of r²SCAN's density in our DFT code, on VASP's structures and spins, in units of e. They are usually much smaller than formal charges.", "by_the_cell's_charge": {"+1": {"guest": 0.75, "atom_that_it_replaces": 0.21, "nearest_neighbours": [{"element": "As", "count": 4, "mean_charge": -0.39, "in_the_perfect_crystal": -0.21}]}, "0": {"guest": 0.75, "atom_that_it_replaces": 0.21, "nearest_neighbours": [{"element": "As", "count": 4, "mean_charge": -0.42, "in_the_perfect_crystal": -0.21}]}, "−1": {"guest": 0.75, "atom_that_it_replaces": 0.21, "nearest_neighbours": [{"element": "As", "count": 4, "mean_charge": -0.45, "in_the_perfect_crystal": -0.21}]}}}, "second_code": {"method": "Our DFT code repeated the stable states in r²SCAN as single points on VASP's structures and spins, with its own PAW files and its own energies of the elements. It then searched each for a lower electronic state, with the spin free and the atoms held. The structures, the band edges, any change in a larger supercell and any hydrogen-like estimate are taken from the first calculation, so those aren't checked.", "levels_above_valence_band": {"(+1/0)": {"VASP_eV": 0.36, "dft_eV": 0.38, "difference_as_percent_of_the_gap": 1.1}, "(0/−1)": {"VASP_eV": 0.96, "dft_eV": 0.95, "difference_as_percent_of_the_gap": -0.5}}, "formation_energy_from_the_elements_in_mid_gap": {"VASP_eV": 2.41, "dft_eV": 2.37, "difference_as_percent": -1.6}, "search_by_charge": {"+1": "It found no state more than 0.05 eV lower.", "0": "It found no state more than 0.05 eV lower.", "−1": "It found no state more than 0.05 eV lower."}}}, "HSE06": {"method": {"name": "HSE06 supercell at one k-point, with the atoms relaxed from where r²SCAN left them after a search in PBEsol, and corrected for its size, with r²SCAN's changes of energy in a larger supercell of 128 atoms at four k-points", "program": "Our DFT code, after the semilocal runs in VASP 6.6.1, with our own scripts for the search, the relaxations and the size correction", "known_error": "As it's run here, against 45 measured levels of 3d metals on a site (19 in Si or Ge), this method was 0.18 eV off on average, or 16% of the gap (101% at worst), where guessing mid-gap is 24% off. Any that it didn't find in the gap (7) count as at its edge. That missed our pass mark, since it often mistook the change from one guest to another. As it's run here, 30 levels of 3d metals were 0.18 eV from measured ones on average, or 21% of their mean depth. Any that it didn't find in the gap (5) count as at its edge. The tests of the method as it's run here weren't blind: the calculation, and our rules for which values count, were refined after results on those cases had been seen, though nothing was fitted to them."}, "values": {"host_band_gap_eV": 1.83, "stable_charges": [1, 0, -1], "transition_levels": [{"charges": "+1/0", "above_valence_band_eV": 0.17, "below_conduction_band_eV": 1.66}, {"charges": "0/-1", "above_valence_band_eV": 0.7, "below_conduction_band_eV": 1.12}]}, "second_code": {"method": "For a random sample, VASP repeated this study in HSE06 with its own PAW files, from the same structures of r²SCAN's, which it relaxed. It shares the host's gap, the step from the supercell's k-point to the valence-band top, the permittivity and r²SCAN's changes in a larger supercell. It tried only the spins that r²SCAN had, and made no search for a lower state.", "levels_above_valence_band": {"(+1/0)": {"dft_eV": 0.17, "VASP_eV": 0.17, "difference_as_percent_of_the_gap": 0.2}, "(0/−1)": {"dft_eV": 0.7, "VASP_eV": 0.72, "difference_as_percent_of_the_gap": 1.2}}, "formation_energy_from_the_elements_in_mid_gap": {"dft_eV": 2.07, "VASP_eV": 2.07, "difference_as_percent": 0.2}}}, "DD-RSH-CAM": {"method": {"name": "DD-RSH-CAM supercell at one k-point, with the atoms relaxed from where r²SCAN left them after a search in PBEsol, and corrected for its size, with r²SCAN's changes of energy in a larger supercell of 128 atoms at four k-points", "program": "Our DFT code, after the semilocal runs in VASP 6.6.1, with our own scripts for the search, the relaxations and the size correction", "known_error": "As it's run here, against 42 measured levels of 3d metals on a site (19 in Si or Ge), this method was 0.23 eV off on average, or 19% of the gap (89% at worst), where guessing mid-gap is 24% off. Any that it didn't find in the gap (7) count as at its edge. That missed our pass mark, since it often mistook the change from one guest to another. It gave no value for 3 more. As it's run here, 27 levels of 3d metals were 0.44 eV from measured ones on average, or 51% of their mean depth. We count that as a miss. Any that it didn't find in the gap (7) count as at its edge. It gave no value for 3 more, which may be the harder ones. The tests of the method as it's run here weren't blind: the calculation, and our rules for which values count, were refined after results on those cases had been seen, though nothing was fitted to them."}, "values": {"host_band_gap_eV": 1.79, "stable_charges": [1, 0, -1], "transition_levels": [{"charges": "+1/0", "above_valence_band_eV": 0.17, "below_conduction_band_eV": 1.62}, {"charges": "0/-1", "above_valence_band_eV": 0.66, "below_conduction_band_eV": 1.13}], "capture_of_a_carrier": {"check_of_the_relaxation_energy": {"method": "r²SCAN in VASP, on its own structures, corrected for each cell's size", "in_the_first_supercell_at_one_k_point_eV": 0.12, "in_128_atoms_with_four_k_points_eV": 0.07, "note": "With those four the defect's level is a partly filled band, which can hide a real Jahn–Teller distortion, so that cell's value may itself be too low."}, "charge_before": 0, "captures": "electron", "zero_phonon_line_eV": 1.13, "relaxation_energy_eV": 0.12, "mean_phonon_energy_meV": 69, "huang_rhys_factor": 1.7, "classical_barrier_to_nonradiative_capture_eV": 2.18, "emission_peak_if_radiative_eV": 1.02, "emission_width_at_300_K_eV": 0.23}}, "second_code": {"method": "For a random sample, VASP repeated this study in DD-RSH-CAM with its own PAW files, from the same structures of r²SCAN's, which it relaxed. It shares the host's gap, the step from the supercell's k-point to the valence-band top, the permittivity and r²SCAN's changes in a larger supercell. It tried only the spins that r²SCAN had, and made no search for a lower state.", "levels_above_valence_band": {"(+1/0)": {"dft_eV": 0.17, "VASP_eV": 0.17, "difference_as_percent_of_the_gap": -0.1}, "(0/−1)": {"dft_eV": 0.66, "VASP_eV": 0.67, "difference_as_percent_of_the_gap": 0.5}}}}}, "formation_energy_from_the_elements_in_mid_gap": {"about": "The guest comes from its element at 0 K, and any atom that it replaces returns to its own, so no compound limits their chemical potentials. The Fermi level is in the middle of HSE06's gap, and each method has its own lowest charge there. The elements have r²SCAN's structures and magnetic orders in each method, but for weak moments and moves worth under 0.05 eV, and any change that r²SCAN found in a larger supercell is added in each. Unless it's noted otherwise, the r²SCAN and rev-vdW-DF2 values are VASP's, shifted by our DFT code's difference from it on single points in r²SCAN. The HSE06 value comes from the same code and supercells as its levels, with no dispersion forces. The rev-vdW-DF2 value comes from single points in VASP on r²SCAN's structures and spins, at each charge within 0.5 eV of the lowest in r²SCAN. HSE06's and rev-vdW-DF2's formation energies haven't been checked against measurements. The charge in mid-gap is 0 in r²SCAN, −1 in HSE06, 0 in rev-vdW-DF2. HSE06's value rests on elemental Mn, and a hybrid is poorly suited to a magnetic metal.", "r²SCAN": {"program": "VASP, shifted towards our DFT code", "charge": 0, "energy_eV": 2.37}, "HSE06": {"program": "our DFT code", "charge": -1, "energy_eV": 2.07, "by_charge_with_fermi_level_at_valence_band_top_eV": {"+1": 2.11, "0": 2.28, "−1": 2.98}}, "rev-vdW-DF2": {"program": "VASP, shifted towards our DFT code", "charge": 0, "energy_eV": 2.77}, "agreement": {"on_the_sign": "they agree", "spread_eV": 0.7, "spread_as_percent_of_the_mean_size": 29}}, "explaining_quantities": {"about": "These are for the first supercell, and the charges that came out stable, except those whose energy is only an estimate. Each functional relaxes from the last one's structure, and stops once it's predicted to gain under 8 meV more (16 in r²SCAN, after its first step), so distances may be a few hundredths of an Å off its own minimum, or still the last one's. One k-point can split bonds that should be equal, by as much as 6% for a soft centre in a narrow gap, and so a splitting of that size doesn't show a real distortion. A guest's move off its site may be false too. Orbitals are Kohn–Sham ones at the supercell's one k-point, which misses the band edges, and count from that functional's own valence-band top with no correction for the cell's charge, so they aren't transition levels. The nearest atoms needn't all be bonded.", "host_band_edges_on_r²SCAN's_structure_with_the_mean_potentials_aligned": {"r²SCAN": {"valence_band_top_eV": 0.0, "conduction_band_bottom_eV": 1.37}, "HSE06": {"valence_band_top_eV": -0.3, "conduction_band_bottom_eV": 1.52}}, "host_static_permittivity_in_r²SCAN_principal_values": [9.4, 9.4, 9.4], "r²SCAN": {"moments_and_shares": "within VASP's atomic spheres", "nearest_atoms_of_the_replaced_atom_Å": {"As": [2.07, 2.07, 2.08, 2.08]}, "by_charge": {"+1": {"nearest_atoms_Å": {"As": [2.29, 2.3, 2.3, 2.3]}, "guest_off_its_site_Å": 0.03, "largest_move_of_a_host_atom_Å": 0.24, "the_cell's_moment_μB": 3, "moment_on_the_guest_μB": 3.28, "highest_filled_orbital": {"eV": -0.37, "percent_on_the_guest": 34}, "lowest_empty_orbital": {"eV": 0.26, "percent_on_the_guest": 33}}, "0": {"nearest_atoms_Å": {"As": [2.29, 2.29, 2.29, 2.29]}, "guest_off_its_site_Å": 0.01, "largest_move_of_a_host_atom_Å": 0.23, "the_cell's_moment_μB": 4, "moment_on_the_guest_μB": 3.56, "highest_filled_orbital": {"eV": 0.18, "percent_on_the_guest": 31}, "lowest_empty_orbital": {"eV": 0.85, "percent_on_the_guest": 29}}, "-1": {"nearest_atoms_Å": {"As": [2.27, 2.27, 2.3, 2.3]}, "guest_off_its_site_Å": 0.06, "largest_move_of_a_host_atom_Å": 0.24, "the_cell's_moment_μB": 5, "moment_on_the_guest_μB": 3.84, "highest_filled_orbital": {"eV": 0.8, "percent_on_the_guest": 30}, "lowest_empty_orbital": {"eV": 1.84, "percent_on_the_guest": 47}}}}, "HSE06": {"moments_and_shares": "Hirshfeld's and Voronoi's, in our DFT code", "nearest_atoms_of_the_replaced_atom_Å": {"As": [2.07, 2.07, 2.08, 2.08]}, "by_charge": {"+1": {"nearest_atoms_Å": {"As": [2.31, 2.31, 2.32, 2.32]}, "guest_off_its_site_Å": 0.04, "largest_move_of_a_host_atom_Å": 0.27, "the_cell's_moment_μB": 3, "moment_on_the_guest_μB": 3.66, "highest_filled_orbital": {"eV": -0.42, "percent_on_the_guest": 8}, "lowest_empty_orbital": {"eV": 0.58, "percent_on_the_guest": 22}}, "0": {"nearest_atoms_Å": {"As": [2.31, 2.31, 2.31, 2.31]}, "guest_off_its_site_Å": 0.02, "largest_move_of_a_host_atom_Å": 0.26, "the_cell's_moment_μB": 4, "moment_on_the_guest_μB": 3.89, "highest_filled_orbital": {"eV": 0.04, "percent_on_the_guest": 20}, "lowest_empty_orbital": {"eV": 1.16, "percent_on_the_guest": 20}}, "-1": {"nearest_atoms_Å": {"As": [2.29, 2.29, 2.31, 2.31]}, "guest_off_its_site_Å": 0.05, "largest_move_of_a_host_atom_Å": 0.24, "the_cell's_moment_μB": 5, "moment_on_the_guest_μB": 4.13, "highest_filled_orbital": {"eV": 0.59, "percent_on_the_guest": 19}, "lowest_empty_orbital": {"eV": 2.42, "percent_on_the_guest": 6}}}}, "DD-RSH-CAM": {"moments_and_shares": "Hirshfeld's and Voronoi's, in our DFT code", "nearest_atoms_of_the_replaced_atom_Å": {"As": [2.07, 2.07, 2.08, 2.08]}, "by_charge": {"+1": {"nearest_atoms_Å": {"As": [2.35, 2.35, 2.35, 2.35]}, "guest_off_its_site_Å": 0.05, "largest_move_of_a_host_atom_Å": 0.31, "the_cell's_moment_μB": 3, "moment_on_the_guest_μB": 4.08, "highest_filled_orbital": {"eV": -0.29, "percent_on_the_guest": 6}, "lowest_empty_orbital": {"eV": 0.58, "percent_on_the_guest": 17}}, "0": {"nearest_atoms_Å": {"As": [2.32, 2.32, 2.33, 2.33]}, "guest_off_its_site_Å": 0.02, "largest_move_of_a_host_atom_Å": 0.28, "the_cell's_moment_μB": 4, "moment_on_the_guest_μB": 4.22, "highest_filled_orbital": {"eV": 0.0, "percent_on_the_guest": 17}, "lowest_empty_orbital": {"eV": 1.13, "percent_on_the_guest": 15}}, "-1": {"nearest_atoms_Å": {"As": [2.3, 2.3, 2.32, 2.32]}, "guest_off_its_site_Å": 0.04, "largest_move_of_a_host_atom_Å": 0.25, "the_cell's_moment_μB": 5, "moment_on_the_guest_μB": 4.37, "highest_filled_orbital": {"eV": 0.51, "percent_on_the_guest": 15}, "lowest_empty_orbital": {"eV": 2.39, "percent_on_the_guest": 3}}}}}, "structure": {"host": {"relaxed_in": "r²SCAN", "relaxed_by": "our DFT code", "cell": {"a": 4.784}, "sites": [["B", "4a", 0, 0, 0], ["As", "4c", 0.25, 0.25, 0.25]], "starting_structure": "a measured one from the Crystallography Open Database"}, "defect_in_r²SCAN": {"supercell_vectors_Å": [[-7.177, 0.0, 7.177], [0.0, 7.177, 7.177], [-7.177, 7.177, 0.0]], "the_16_nearest_atoms_from_the_guest_by_charge_Å": {"+1": [["As", -1.33, -1.34, 1.29], ["As", 1.34, 1.34, 1.29], ["As", -1.33, 1.35, -1.31], ["As", 1.34, -1.34, -1.31], ["B", -2.41, 0.02, 2.38], ["B", 0.02, -2.42, 2.38], ["B", -0.01, 2.42, 2.38], ["B", 2.42, -0.02, 2.38], ["B", -2.41, -2.42, -0.07], ["B", -2.41, 0.0, -2.43], ["B", 0.01, -2.41, -2.43], ["B", 2.42, 2.42, -0.07], ["B", 2.41, 0.01, -2.43], ["B", 0.0, 2.42, -2.43], ["B", -2.43, 2.44, -0.02], ["B", 2.44, -2.43, -0.02]], "0": [["As", -1.3, -1.31, 1.35], ["As", 1.31, 1.31, 1.35], ["As", 1.31, -1.32, -1.33], ["As", -1.31, 1.32, -1.33], ["B", -2.4, -2.4, -0.03], ["B", 2.4, 2.4, -0.03], ["B", -2.41, 2.42, -0.03], ["B", 2.42, -2.42, -0.03], ["B", -2.42, 0.01, 2.41], ["B", 2.42, -0.01, 2.41], ["B", -0.01, 2.42, 2.41], ["B", 0.01, -2.42, 2.41], ["B", -2.42, 0.01, -2.44], ["B", 0.01, -2.42, -2.44], ["B", 2.42, -0.01, -2.44], ["B", -0.01, 2.42, -2.44]], "-1": [["As", 1.33, 1.33, 1.27], ["As", -1.33, -1.33, 1.27], ["As", 1.3, -1.3, -1.37], ["As", -1.3, 1.3, -1.37], ["B", 0.01, 2.42, 2.37], ["B", 2.42, 0.01, 2.37], ["B", -0.01, -2.43, 2.36], ["B", -2.43, -0.01, 2.37], ["B", -2.41, 2.41, -0.08], ["B", 2.41, -2.42, -0.08], ["B", 2.42, 2.42, -0.05], ["B", -2.43, -2.43, -0.05], ["B", -0.02, 2.41, -2.47], ["B", 2.41, -0.02, -2.47], ["B", 0.01, -2.42, -2.47], ["B", -2.42, 0.01, -2.47]]}}}, "notes": {"on all the methods": ["Charges from +4 to −2 were calculated, in a supercell of 54 atoms whose images lie 10.1 Å apart. There, at one mean-value k-point, away from Γ, VASP relaxed 83 defect structures with PBEsol, and then, with r²SCAN, the best at each charge that the defect held. A relaxation stops, often at its first step in the second functional, once it is predicted to gain under 4 meV more in the first or 8 meV in the second (16 after its first step), and that gain is counted. One that runs out of steps may have up to 50 meV left. The size correction (after Kumagai and Oba) uses a static permittivity of 9.4. Of the structures in PBEsol, 32 began from random distortions, at charges of +2, +1, 0 and −1. Where PBEsol left other forms near the best there, the lowest few were relaxed in r²SCAN too. Last, four in PBEsol began from the best structure of a nearby charge. That stage, with its finds carried to nearby charges, lowered the first supercell's own state by 0.65 eV at +1.", "Only the nearest neighbours are listed, so longer bonds may be left out.", "Every value leaves out spin–orbit coupling, which in r²SCAN narrows the host's gap by 0.07 eV (5%).", "The host was relaxed with its symmetry kept. On a coarser k-mesh that both codes took, VASP's gap with the supercell's PAW files differs from our DFT code's in HSE06 by +0.004 eV (+0.2%), and in DD-RSH-CAM by +0.047 eV (+2.6%). The conduction-band bottom is set by our DFT code's gap, so depths below it from VASP's cells would change by as much against VASP's own.", "DD-RSH-CAM's share of exact exchange comes from the electronic permittivity in r²SCAN, and wasn't made self-consistent. Fitted to the screening in the random-phase approximation on r²SCAN's bands, its inverse range is 1.37 Å⁻¹.", "The search can still miss a lower structure. In 91 settled defects of a random sample, twelve further random starting structures at each charge that they held lowered the least energy at some Fermi level by over 0.1 eV in 11, in r²SCAN's first supercell. The median of those falls was 0.4 eV (17% of the gap), and the largest 1.9 eV. Counting unstable charges too, 27 of 424 states fell by over 0.1 eV. This record's values include no such further random structures.", "To scale any error here, 0.1 eV is 5.5% of this crystal's gap in HSE06. The tests and other runs of ours that the methods' notes cite mostly used earlier builds of the programs."], "on r²SCAN": ["At a charge of +2, HSE06's search found another spin lower, by up to 0.28 eV. That may not have been run or counted in r²SCAN, so its energy there may be too high, and a level wrong or missing.", "Aligned by the mean electrostatic potential, HSE06's valence-band top lies 0.30 eV below r²SCAN's, and its conduction-band bottom 0.15 eV above r²SCAN's, whose gap is 1.37 eV with the supercell's settings. Unless it is said below, a deep level stays put while those edges move, so its depth changes by that edge's shift.", "With r²SCAN, VASP also relaxed the states that are stable or nearly so in a larger supercell, of 128 atoms whose images lie 13.5 Å apart, and corrected them likewise. That changed their energies by −0.07 eV at +1, −0.01 eV at 0 and −0.35 eV at −1. In that cell they and the perfect crystal were last relaxed with four k-points in place of one, which by itself changed their energies by up to 0.09 eV. The results include those changes, while the structures and the relaxation that follows a capture are the first cell's. Any other charge takes the change of the nearest one that was repeated. Counting from the valence-band top, the first cell alone gave (+1/0) at 0.30 eV; (0/−1) at 1.30 eV. A still larger cell might move (0/−1) by up to as much again, either way.", "At a charge of +1, with three unpaired electrons and 85% of the atoms' spin on one Mn, it has 4 As at 2.30 Å, where B had 4 As at 2.07 Å. At a charge of 0, with four unpaired electrons and 90% of the atoms' spin on one Mn, it has 4 As at 2.29 Å, where B had 4 As at 2.07 Å. At a charge of −1, with five unpaired electrons and 91% of the atoms' spin on one Mn, it has 4 As at 2.27 to 2.30 Å, where B had 4 As at 2.07 Å.", "These energies put the crystal 23 meV per atom above its competing phases of other formulas, which is within the functional's error, so it is taken as level with them, which narrows the chemical potentials' range or fixes them.", "At a charge of −1 the defect can capture a hole from the valence-band top, which frees 0.96 eV. The atoms then move, by 0.9 amu^½ Å in mass-weighted distance, and give 0.10 eV to phonons, so the emission peaks at 0.86 eV. By the forces that set off that motion, the phonons' mean energy is 67 meV, and so the Huang–Rhys factor is 1.5. That makes the band 0.19 eV wide at half its height in the cold, and 0.21 eV at 300 K. The two states' parabolas cross 1.9 eV up, which is the classical barrier to capture without light. Any error in HSE06's gap passes into these energies. Stiff modes rule the phonons' mean energy, so the Huang–Rhys factor is a lower bound. This isn't the light of a transition within Mn's own d or f shells, which wasn't calculated. In our tests of an earlier version of this method in GaN, emission peaks were 0.15 to 0.9 eV too low, or 4 to 26% of its gap.", "Where Mn has a partly filled d or f shell, its levels are less sure, since r²SCAN misplaces such a shell.", "These numbers aren't settled, and are only for information. With the Fermi level at the valence-band top, the formation energy came out at 7.73 eV at a charge of +4 and 4.73 eV at +3.", "The chemical potentials rest on energies at 0 K in r²SCAN, by our DFT code, of the elements, the host and any competing phases, each relaxed within its symmetry and searched for lower magnetic states in small cells. Those phases were picked from lists of known and predicted crystals by earlier calculations and learned potentials' estimates, so one may have been missed. Unmeasured cells that seem to be only the host with a little of the guest weren't counted."], "on HSE06": ["Our DFT code then relaxed the perfect cell and eleven of the defect's structures in HSE06, on the same lattice. The perfect cell's atoms hardly moved. The valence-band top is the perfect cell's highest level, moved by HSE06's step from its k-point to the true top, and the gap of 1.8 eV is HSE06's by our DFT code.", "At each structure's end our DFT code searched for a lower electronic state, with the net spin free. The atoms were held in that search, so it can miss a state that is lower only once they have moved. At a charge of +4 it found a state 0.76 eV lower, with a net moment of 2.0 μB, which isn't counted, since a carrier is in a band or a wide orbital there, which gains too much by exchange with itself in so small a cell. At a charge of +2 the state that counts is that search's, with four unpaired electrons, and lies 0.28 eV below the state with two unpaired electrons from which the search began, which is part of its gain on relaxing.", "With r²SCAN, VASP also relaxed the states that are stable or nearly so in a larger supercell, of 128 atoms whose images lie 13.5 Å apart, and corrected them likewise. That changed their energies by −0.07 eV at +1, −0.01 eV at 0 and −0.35 eV at −1. In that cell they and the perfect crystal were last relaxed with four k-points in place of one, which by itself changed their energies by up to 0.09 eV. HSE06 wasn't run in that cell, and its energies at those charges are given the same changes. A still larger cell might move a level by up to as much again, either way. Any other charge takes the change of the nearest one that was repeated.", "Counting from the valence-band top, the study from r²SCAN's energies, in the same gap, has (+1/0) at 0.36 eV; (0/−1) at 0.96 eV.", "At a charge of +1, with three unpaired electrons and 84% of the atoms' spin on one Mn, it has 4 As at 2.32 Å, where B had 4 As at 2.07 Å. At a charge of 0, with four unpaired electrons and 88% of the atoms' spin on one Mn, it has 4 As at 2.31 Å, where B had 4 As at 2.07 Å. At a charge of −1, with five unpaired electrons and 82% of the atoms' spin on one Mn, it has 4 As at 2.30 Å, where B had 4 As at 2.07 Å.", "The defect's own relaxation in HSE06 gained 0.05 eV at +4, 0.05 eV at +3, 0.37 eV at +2, 0.02 eV at +1, 0.01 eV at 0, 0.01 eV at −1 and 0.04 eV at −2.", "The atoms then move, by 0.9 amu^½ Å in mass-weighted distance, and give 0.14 eV to phonons, so the emission peaks at 0.99 eV. By the forces that set off that motion, the phonons' mean energy is 66 meV, and so the Huang–Rhys factor is 2.1. That makes the band 0.22 eV wide at half its height in the cold, and 0.24 eV at 300 K. The two states' parabolas cross 1.8 eV up, which is the classical barrier to capture without light. Any error in HSE06's gap passes into these energies. Stiff modes rule the phonons' mean energy, so the Huang–Rhys factor is a lower bound. This isn't the light of a transition within Mn's own d or f shells, which wasn't calculated. This hybrid's light, as it's calculated here, wasn't checked against measurement.", "Where Mn has a partly filled d or f shell, its levels are less sure, since its starting structures and spins come from semilocal functionals, and a hybrid too can misplace such a shell."], "on DD-RSH-CAM": ["Our DFT code then relaxed the perfect cell and eleven of the defect's structures in DD-RSH-CAM, on the same lattice. The perfect cell's atoms hardly moved. The valence-band top is the perfect cell's highest level, moved by DD-RSH-CAM's step from its k-point to the true top, and the gap of 1.8 eV is DD-RSH-CAM's by our DFT code. DD-RSH-CAM's share of exact exchange falls from 100% at short range to 11% at long range, which is the inverse of the crystal's electronic permittivity, and is half way between at 0.3 Å.", "At each structure's end our DFT code searched for a lower electronic state, with the net spin free. The atoms were held in that search, so it can miss a state that is lower only once they have moved. At a charge of +4 the state that counts is that search's, with four unpaired electrons, and lies 3.42 eV below the state with no net spin from which the search began, which is part of its gain on relaxing. At a charge of +2 the state that counts is that search's, with four unpaired electrons, and lies 0.49 eV below the state with two unpaired electrons from which the search began, which is part of its gain on relaxing.", "With r²SCAN, VASP also relaxed the states that are stable or nearly so in a larger supercell, of 128 atoms whose images lie 13.5 Å apart, and corrected them likewise. That changed their energies by −0.07 eV at +1, −0.01 eV at 0 and −0.35 eV at −1. In that cell they and the perfect crystal were last relaxed with four k-points in place of one, which by itself changed their energies by up to 0.09 eV. DD-RSH-CAM wasn't run in that cell, and its energies at those charges are given the same changes. A still larger cell might move a level by up to as much again, either way. Any other charge takes the change of the nearest one that was repeated.", "As the Fermi level rises through the gap, the defect's charge goes from +1 to 0, then −1. (+1/0) lies 0.17 eV above the valence-band top and 1.62 eV below the conduction-band bottom. (0/−1) lies 0.66 eV above the valence-band top and 1.13 eV below the conduction-band bottom.", "Counting from the valence-band top, the study from r²SCAN's energies, in HSE06's gap of 1.8 eV, has (+1/0) at 0.36 eV; (0/−1) at 0.96 eV. That puts (+1/0) 1.47 eV and (0/−1) 0.87 eV below HSE06's conduction-band bottom.", "At a charge of +1, with three unpaired electrons and 79% of the atoms' spin on one Mn, it has 4 As at 2.35 Å, where B had 4 As at 2.07 Å. At a charge of 0, with four unpaired electrons and 88% of the atoms' spin on one Mn, it has 4 As at 2.33 Å, where B had 4 As at 2.07 Å. At a charge of −1, with five unpaired electrons and 87% of the atoms' spin on one Mn, it has 4 As at 2.31 Å, where B had 4 As at 2.07 Å.", "In DD-RSH-CAM some of the charge is in a band at a charge of −2, so that state is left out.", "The defect's own relaxation in DD-RSH-CAM gained 3.48 eV at +4, 0.14 eV at +3, 0.78 eV at +2, 0.10 eV at +1, 0.05 eV at 0 and 0.04 eV at −1.", "At a charge of 0 the defect can capture an electron from the conduction-band bottom, which frees 1.13 eV. The atoms then move, by 0.7 amu^½ Å in mass-weighted distance, and give 0.12 eV to phonons, so the emission peaks at 1.02 eV. By the forces that set off that motion, the phonons' mean energy is 69 meV, and so the Huang–Rhys factor is 1.7. That makes the band 0.21 eV wide at half its height in the cold, and 0.23 eV at 300 K. The two states' parabolas cross 2.2 eV up, which is the classical barrier to capture without light. Any error in DD-RSH-CAM's gap passes into these energies. Stiff modes rule the phonons' mean energy, so the Huang–Rhys factor is a lower bound. This isn't the light of a transition within Mn's own d or f shells, which wasn't calculated. This hybrid's light, as it's calculated here, wasn't checked against measurement.", "Where Mn has a partly filled d or f shell, its levels are less sure, since its starting structures and spins come from semilocal functionals, and a hybrid too can misplace such a shell."]}, "run_times": ["HSE06 single point, with a search for lower states, in our DFT code, 2 runs (54 atoms): 106 to 369 s each on 8 vCPUs (AMD EPYC, Intel Xeon).", "HSE06 relaxation, with a search for lower states, in our DFT code, 12 runs (54 atoms): 50 to 1,157 s each on 8 vCPUs (AMD EPYC, Intel Xeon).", "HSE06 band edges of the host in our DFT code (2 atoms): 7 s on 16 vCPUs (AMD EPYC).", "DD-RSH-CAM single point, with a search for lower states, in our DFT code, 2 runs (54 atoms): 122 to 397 s each on 8 vCPUs (AMD EPYC, Intel Xeon).", "DD-RSH-CAM relaxation, with a search for lower states, in our DFT code, 12 runs (54 atoms): 62 to 1,734 s each on 8 vCPUs (AMD EPYC, Intel Xeon).", "DD-RSH-CAM band edges of the host in our DFT code (2 atoms): 8 s on 16 vCPUs (AMD EPYC).", "HSE06 single point of a reference in our DFT code, 2 runs (12 to 29 atoms): 17 to 716 s each on 8 vCPUs (AMD EPYC).", "r²SCAN single point, with a search for lower states, in our DFT code, 4 runs (54 atoms): 51 to 125 s each on 8 vCPUs (AMD EPYC, Intel Xeon).", "r²SCAN single point of a reference in our DFT code, 2 runs (12 to 29 atoms): 7 to 75 s each on 8 vCPUs (AMD EPYC)."]}